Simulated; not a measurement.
{"formula": "ZrO2", "crystal": "monoclinic ZrO2", "space_group": "P2_1/c", "property": "how much a point defect lowers the lattice thermal conductivity", "of": {"defect": "N on O's site", "site": "4e (0.4302, 0.1654, 0.6567)", "charge": -1, "unpaired_electrons": 0, "guest's_distance_from_that_site_in_r²SCAN_Å": 0.04, "masses_amu": {"N": 14.0, "O": 16.0}, "1e20_per_cm3_as_percent_of_the_atoms": 0.12}, "series": ["Defects on O's site in monoclinic ZrO2, at a charge of −1, as scatterers of heat", "N on O's site in monoclinic ZrO2, at each charge, as a scatterer of heat", "N on O's site in different crystals, at a charge of −1, as a scatterer of heat"], "method": {"programs": "VASP 6.6.1 for the forces, phono3py 4.13 for three-phonon scattering and the Boltzmann equation, FourPhonon 1.3 for four-phonon scattering, and our own scripts for the sum over the three lowest branches, isotope scattering (by Tamura's formula), relaxations, force constants and T-matrix", "steps": ["The defect's spin and starting structure were taken from a separate search of ours in VASP, among several structures. By that search's energies in r²SCAN, set against HSE06's band edges, this is its stable charge for Fermi levels from 2.04 to 5.21 eV above the valence-band top, in a gap of 5.21 eV.", "It was relaxed in r²SCAN in supercells of 72 and 144 sites, and from r²SCAN's structure in HSE06 and in PBEsol in 72, each at that method's own lattice constants, in a uniform background charge. Its distances and stretching constants are given for the large supercell in r²SCAN, and for the small one in the other two.", "In each of those, force constants were calculated for the guest and its first neighbours, and for any far-moved or spin-bearing atoms and their neighbours, by moves of ±0.02 Å, with symmetry used for equivalent atoms. In r²SCAN's small supercell that was done for the nearest 14 atoms, out to about the second neighbours, and every method takes the outer ones' part from there. HSE06 and PBEsol take the change from the small supercell to the large one from r²SCAN. Further out, to about 9 Å, the change in the force constants comes from the defect's strain and the pure crystal's third-order constants.", "Each phonon's rate of scattering is the T-matrix's, which holds to all orders for one defect in an endless crystal (after Mingo and others, 2010). It's averaged over the defect's orientations, multiplied by the concentration, and added to the phonon's other rates. A rate that is given for a frequency is a weighted mean over the phonons within about 12% of it, each scaled to it as the fourth power (or within about 20% and as the square, for the pure crystal's). So near a sharp resonance it can be far from the rate at that very frequency. Mass and bonds interfere, so their separate parts don't add up to the whole. A resonance here is a frequency at which one scattering channel's phase shift rises through an odd multiple of π/2, where that channel scatters as strongly as it can. It may be sharp or very broad, and is counted only if the shift goes on by at least 0.1π before it falls back. The shifts are found with the crystal's spectrum smoothed over about 0.2% of its highest frequency, so a resonance that needs a sharper feature of that spectrum, such as a flat band's edge, isn't counted. In 200 tests on coarser grids of frequencies and wavevectors, 96% gave the same result within 3%. In the others the lowest resonance moved by up to 60%, or was found on only one grid.", "The pure crystal was relaxed in each method, at 0 K and with no thermal expansion. HSE06's was relaxed in r²SCAN with the hybrid's change in the forces and stress added, as found in a supercell of 72 atoms.", "Its harmonic force constants come from moving each atom by ±0.02 Å, in r²SCAN in a supercell of 144 atoms. HSE06's and PBEsol's are those, plus the method's own difference from r²SCAN in 72 atoms. Each supercell has one k-point, away from Γ, and a cutoff of 420 eV. The dipoles' long-range part has VASP's Born charges in PBEsol, and the electronic permittivity in r²SCAN from our DFT code. It's multiplied by 1.04 in HSE06 and 0.92 in PBEsol, as fitted to their distant force constants.", "Its third- and fourth-order constants were fitted to the forces in small, randomly shaken supercells, in r²SCAN and in PBEsol. HSE06 has no fit of its own. It takes r²SCAN's, with the third order multiplied by 1.03, the ratio of the two methods' cubic forces in one shaken supercell.", "The conductivity is the lattice's alone, with three-phonon, four-phonon and natural isotope scattering, and is a mean over directions unless one is named. Relaxation times were summed over a mesh of 2,197 wavevectors, except in the three lowest branches, which our own script summed over 6,000 distinct ones that crowd towards Γ. There the three- and four-phonon rates are interpolated, with the three-phonon ones near Γ calculated on meshes two and four times as fine. For longer waves than were calculated, both are taken to fall as the square of the frequency. What the full solution of the Boltzmann equation adds to the relaxation times' result was taken from a mesh of 125 wavevectors, and the tunnelling between branches was added."], "known_error": "This method missed our pass mark against measurements at 300 K. For 11 impurities that give few free carriers, r²SCAN's added thermal resistivity is typically off by a factor of 1.6, either way, where the mark was 1.5. The worst three are off by 2.5 to 3, and the conductivity itself typically by 22%. Of 21 pairs of their samples that differ clearly, 15 are in the right order. A twelfth impurity gave no result. No oxide is in that check. It's much worse for dopants that give free carriers. For five in Si, 3C-SiC and GaN, the measured added resistivity is typically four times r²SCAN's, and can be far more, probably because the carriers' own scattering is left out. So these values aren't those of a crystal with that many free carriers. The change in the force constants is cut off beyond the nearest atoms, in every method alike. Against r²SCAN's own forces for a frozen sound wave, on ten dopants, that put the bonds' part of the scattering off by about 10% in the middle of the acoustic band, and by a typical factor of 1.5 (2.7 at worst) at the lowest frequencies tested, either way. Against published calculations of 12 defects, r²SCAN's added resistivity is within 40% for nine. For three shallow dopants it's about two to four times smaller than theirs, which we haven't explained."}, "results": {"r²SCAN": {"mean_conductivity_at_300_K_without_free_carriers_W_per_m_K": {"pure": 10.9, "1e17 per cm³": 10.9, "1e18 per cm³": 10.9, "1e19 per cm³": 10.8, "1e20 per cm³": 10.6, "1e21 per cm³": 9.27}, "defects_per_cm3_that_lower_it_by": {"a tenth": 6.1e+20, "half": "over 1e21"}, "with_1e20_defects_per_cm3": {"fall_at_300_K_percent": 2.0, "added_thermal_resistivity_at_300_K_m_K_per_kW": 1.9, "conductivity_at_300_K_with_part_of_the_scattering_W_per_m_K": {"the change of mass alone": 10.9, "the change of the bonds alone": 10.6}, "other_conductivities_W_per_m_K": {"along a, at 300 K": {"pure": 10.6, "with_defects": 10.4}, "along b, at 300 K": {"pure": 12.6, "with_defects": 12.4}, "across a and b, at 300 K": {"pure": 9.39, "with_defects": 9.19}, "at 200 K": {"pure": 17.6, "with_defects": 17.0}, "at 400 K": {"pure": 8.03, "with_defects": 7.92}, "at 600 K": {"pure": 5.47, "with_defects": 5.43}, "with boundaries that limit free paths to 20 nm, at 300 K": {"pure": 5.2, "with_defects": 5.1}, "with boundaries that limit free paths to 100 nm, at 300 K": {"pure": 7.6, "with_defects": 7.43}, "with boundaries that limit free paths to 1000 nm, at 300 K": {"pure": 9.68, "with_defects": 9.47}}, "below_which_half_of_the_heat_is_carried_by_relaxation_times_at_300_K": {"frequency_THz": {"pure": 2.9}, "free_path_nm": {"pure": 27}}, "mean_scattering_rates_of_phonons_at_300_K_per_ns": {"1.5 THz": {"by_the_defects": 0.16, "by_their_mass_alone": 0.0003, "by_their_bonds_alone": 0.17, "in_the_pure_crystal": 55}, "2 THz": {"by_the_defects": 0.49, "by_their_mass_alone": 0.001, "by_their_bonds_alone": 0.51, "in_the_pure_crystal": 85}, "3 THz": {"by_the_defects": 4.5, "by_their_mass_alone": 0.0086, "by_their_bonds_alone": 5.0, "in_the_pure_crystal": 170}, "4 THz": {"by_the_defects": 17, "by_their_mass_alone": 0.11, "by_their_bonds_alone": 19, "in_the_pure_crystal": 270}, "6 THz": {"by_the_defects": 15, "by_their_mass_alone": 0.55, "by_their_bonds_alone": 16, "in_the_pure_crystal": 480}, "8 THz": {"by_the_defects": 21, "by_their_mass_alone": 3.1, "by_their_bonds_alone": 19, "in_the_pure_crystal": 680}}}, "lowest_resonance": "none up to 10 THz, below which over 90% of the pure crystal's heat is carried", "the_guest's_neighbours": [{"to": "1 Zr", "distance_Å": 2.0, "stretching_constant_eV_per_Å2": 11.4}, {"to": "1 Zr", "distance_Å": 2.02, "stretching_constant_eV_per_Å2": 9.6}, {"to": "1 Zr", "distance_Å": 2.1, "stretching_constant_eV_per_Å2": 6.0}, {"to": "1 O", "distance_Å": 2.62, "stretching_constant_eV_per_Å2": 4.8}, {"to": "1 O", "distance_Å": 2.63, "stretching_constant_eV_per_Å2": 4.7}], "O's_neighbours_in_the_pure_crystal": [{"to": "1 Zr", "distance_Å": 2.06, "stretching_constant_eV_per_Å2": 6.4}, {"to": "1 Zr", "distance_Å": 2.07, "stretching_constant_eV_per_Å2": 5.7}, {"to": "1 Zr", "distance_Å": 2.16, "stretching_constant_eV_per_Å2": 3.1}, {"to": "1 O", "distance_Å": 2.55, "stretching_constant_eV_per_Å2": 4.5}, {"to": "1 O", "distance_Å": 2.59, "stretching_constant_eV_per_Å2": 4.3}], "principal_stiffnesses_against_moving_that_atom_alone_eV_per_Å2": {"N": [4.5, 17.7, 32.7], "O in the pure crystal": [4.5, 13.3, 23.7]}}, "HSE06": {"mean_conductivity_at_300_K_without_free_carriers_W_per_m_K": {"pure": 10.7, "1e17 per cm³": 10.7, "1e18 per cm³": 10.7, "1e19 per cm³": 10.7, "1e20 per cm³": 10.5, "1e21 per cm³": 9.11}, "defects_per_cm3_that_lower_it_by": {"a tenth": 5.9e+20, "half": "over 1e21"}, "with_1e20_defects_per_cm3": {"fall_at_300_K_percent": 2.1, "added_thermal_resistivity_at_300_K_m_K_per_kW": 2.0, "conductivity_at_300_K_with_part_of_the_scattering_W_per_m_K": {"the change of mass alone": 10.7, "the change of the bonds alone": 10.5}, "other_conductivities_W_per_m_K": {"along a, at 300 K": {"pure": 10.7, "with_defects": 10.5}, "along b, at 300 K": {"pure": 12.0, "with_defects": 11.7}, "across a and b, at 300 K": {"pure": 9.44, "with_defects": 9.24}, "at 200 K": {"pure": 17.5, "with_defects": 16.8}, "at 400 K": {"pure": 7.95, "with_defects": 7.83}, "at 600 K": {"pure": 5.42, "with_defects": 5.38}, "with boundaries that limit free paths to 20 nm, at 300 K": {"pure": 5.15, "with_defects": 5.04}, "with boundaries that limit free paths to 100 nm, at 300 K": {"pure": 7.5, "with_defects": 7.32}, "with boundaries that limit free paths to 1000 nm, at 300 K": {"pure": 9.53, "with_defects": 9.31}}, "below_which_half_of_the_heat_is_carried_by_relaxation_times_at_300_K": {"frequency_THz": {"pure": 2.9}, "free_path_nm": {"pure": 27}}, "mean_scattering_rates_of_phonons_at_300_K_per_ns": {"1.5 THz": {"by_the_defects": 0.13, "by_their_mass_alone": 0.00026, "by_their_bonds_alone": 0.13, "in_the_pure_crystal": 54}, "2 THz": {"by_the_defects": 0.4, "by_their_mass_alone": 0.00086, "by_their_bonds_alone": 0.42, "in_the_pure_crystal": 86}, "3 THz": {"by_the_defects": 4.0, "by_their_mass_alone": 0.0062, "by_their_bonds_alone": 4.4, "in_the_pure_crystal": 170}, "4 THz": {"by_the_defects": 20, "by_their_mass_alone": 0.11, "by_their_bonds_alone": 22, "in_the_pure_crystal": 280}, "6 THz": {"by_the_defects": 16, "by_their_mass_alone": 0.5, "by_their_bonds_alone": 18, "in_the_pure_crystal": 490}, "8 THz": {"by_the_defects": 22, "by_their_mass_alone": 3.2, "by_their_bonds_alone": 21, "in_the_pure_crystal": 690}}}, "lowest_resonance": "none up to 10 THz, below which over 90% of the pure crystal's heat is carried", "the_guest's_neighbours": [{"to": "1 Zr", "distance_Å": 1.99, "stretching_constant_eV_per_Å2": 11.4}, {"to": "1 Zr", "distance_Å": 2.02, "stretching_constant_eV_per_Å2": 9.1}, {"to": "1 Zr", "distance_Å": 2.08, "stretching_constant_eV_per_Å2": 6.7}, {"to": "1 O", "distance_Å": 2.61, "stretching_constant_eV_per_Å2": 5.1}, {"to": "1 O", "distance_Å": 2.62, "stretching_constant_eV_per_Å2": 5.5}], "O's_neighbours_in_the_pure_crystal": [{"to": "1 Zr", "distance_Å": 2.05, "stretching_constant_eV_per_Å2": 6.2}, {"to": "1 Zr", "distance_Å": 2.06, "stretching_constant_eV_per_Å2": 5.4}, {"to": "1 Zr", "distance_Å": 2.15, "stretching_constant_eV_per_Å2": 3.3}, {"to": "1 O", "distance_Å": 2.54, "stretching_constant_eV_per_Å2": 4.7}, {"to": "1 O", "distance_Å": 2.57, "stretching_constant_eV_per_Å2": 4.8}], "principal_stiffnesses_against_moving_that_atom_alone_eV_per_Å2": {"N": [4.6, 18.9, 33.5], "O in the pure crystal": [4.7, 14.0, 24.1]}}, "PBEsol": {"mean_conductivity_at_300_K_without_free_carriers_W_per_m_K": {"pure": 10.8, "1e17 per cm³": 10.8, "1e18 per cm³": 10.8, "1e19 per cm³": 10.8, "1e20 per cm³": 10.6, "1e21 per cm³": 9.23}, "defects_per_cm3_that_lower_it_by": {"a tenth": 5.9e+20, "half": "over 1e21"}, "with_1e20_defects_per_cm3": {"fall_at_300_K_percent": 2.0, "added_thermal_resistivity_at_300_K_m_K_per_kW": 1.9, "conductivity_at_300_K_with_part_of_the_scattering_W_per_m_K": {"the change of mass alone": 10.8, "the change of the bonds alone": 10.6}, "other_conductivities_W_per_m_K": {"along a, at 300 K": {"pure": 10.4, "with_defects": 10.2}, "along b, at 300 K": {"pure": 12.8, "with_defects": 12.5}, "across a and b, at 300 K": {"pure": 9.34, "with_defects": 9.14}, "at 200 K": {"pure": 17.9, "with_defects": 17.2}, "at 400 K": {"pure": 7.98, "with_defects": 7.87}, "at 600 K": {"pure": 5.42, "with_defects": 5.38}, "with boundaries that limit free paths to 20 nm, at 300 K": {"pure": 5.16, "with_defects": 5.05}, "with boundaries that limit free paths to 100 nm, at 300 K": {"pure": 7.55, "with_defects": 7.38}, "with boundaries that limit free paths to 1000 nm, at 300 K": {"pure": 9.64, "with_defects": 9.42}}, "below_which_half_of_the_heat_is_carried_by_relaxation_times_at_300_K": {"frequency_THz": {"pure": 2.8}, "free_path_nm": {"pure": 28}}, "mean_scattering_rates_of_phonons_at_300_K_per_ns": {"1.5 THz": {"by_the_defects": 0.19, "by_their_mass_alone": 0.0003, "by_their_bonds_alone": 0.2, "in_the_pure_crystal": 55}, "2 THz": {"by_the_defects": 0.59, "by_their_mass_alone": 0.001, "by_their_bonds_alone": 0.62, "in_the_pure_crystal": 86}, "3 THz": {"by_the_defects": 5.0, "by_their_mass_alone": 0.0078, "by_their_bonds_alone": 5.5, "in_the_pure_crystal": 170}, "4 THz": {"by_the_defects": 18, "by_their_mass_alone": 0.12, "by_their_bonds_alone": 20, "in_the_pure_crystal": 270}, "6 THz": {"by_the_defects": 15, "by_their_mass_alone": 0.65, "by_their_bonds_alone": 16, "in_the_pure_crystal": 480}, "8 THz": {"by_the_defects": 20, "by_their_mass_alone": 2.9, "by_their_bonds_alone": 18, "in_the_pure_crystal": 710}}}, "lowest_resonance": "none up to 9.6 THz, below which over 90% of the pure crystal's heat is carried", "the_guest's_neighbours": [{"to": "1 Zr", "distance_Å": 2.0, "stretching_constant_eV_per_Å2": 11.0}, {"to": "1 Zr", "distance_Å": 2.02, "stretching_constant_eV_per_Å2": 9.2}, {"to": "1 Zr", "distance_Å": 2.09, "stretching_constant_eV_per_Å2": 6.2}, {"to": "1 O", "distance_Å": 2.6, "stretching_constant_eV_per_Å2": 4.6}, {"to": "1 O", "distance_Å": 2.63, "stretching_constant_eV_per_Å2": 4.8}], "O's_neighbours_in_the_pure_crystal": [{"to": "1 Zr", "distance_Å": 2.05, "stretching_constant_eV_per_Å2": 6.1}, {"to": "1 Zr", "distance_Å": 2.06, "stretching_constant_eV_per_Å2": 5.7}, {"to": "1 Zr", "distance_Å": 2.15, "stretching_constant_eV_per_Å2": 3.3}, {"to": "1 O", "distance_Å": 2.54, "stretching_constant_eV_per_Å2": 4.3}, {"to": "1 O", "distance_Å": 2.58, "stretching_constant_eV_per_Å2": 4.3}], "principal_stiffnesses_against_moving_that_atom_alone_eV_per_Å2": {"N": [4.2, 17.1, 31.9], "O in the pure crystal": [4.2, 12.8, 23.3]}}}, "agreement": "At 300 K, 1e20 of these defects per cm³ lower the mean conductivity by 2% in r²SCAN, 2.1% in HSE06 and 2% in PBEsol. So the methods agree closely on the added resistivity, whose largest value is 1.05 times the smallest. Beside that of the O that it replaces, the guest's mean stiffness is 33% higher in r²SCAN, 33% higher in HSE06 and 32% higher in PBEsol. In every method the change of the bonds alone scatters more than that of mass. None of them has a resonance in the range that was searched.", "structure": {"host": {"cell_in_Å": {"r²SCAN": {"a": 5.153, "b": 5.229, "c": 5.327, "β": 99.356}, "HSE06": {"a": 5.146, "b": 5.204, "c": 5.318, "β": 99.431}, "PBEsol": {"a": 5.128, "b": 5.215, "c": 5.293, "β": 99.557}}, "sites_in_r²SCAN": [["Zr", "4e", 0.2237, 0.0419, 0.2903], ["O", "4e", 0.0506, 0.7425, 0.5215], ["O", "4e", 0.4302, 0.1654, 0.6567]], "starting_structure": "a measured one from the Crystallography Open Database"}, "the_guest's_place_in_r²SCAN_as_fractions_of_the_cell": [0.425, 0.163, 0.66], "nearby_atoms_in_r²SCAN_in_Å_from_the_guest_with_x_along_a_and_y_in_the_plane_of_a_and_b": [["N", 0.0, 0.0, 0.0], ["Zr", -1.13, 1.51, 0.67], ["Zr", 1.71, -1.04, 0.25], ["Zr", -0.69, -0.6, -1.89], ["O", -2.38, 0.5, -0.97], ["O", 1.04, -1.72, -1.7], ["O", 0.47, 0.9, -2.68], ["O", -0.43, 0.95, 2.68], ["O", 0.61, -2.66, 0.95], ["O", 0.59, 2.66, 0.99], ["O", -1.83, -2.22, -0.73], ["O", 2.44, 0.43, 1.68], ["O", 2.87, 0.5, -0.96], ["O", -2.74, 0.42, 1.69]]}, "notes": {"on all the methods": ["These values are for this defect alone, spread at random, with no clusters or precipitates. The higher concentrations may be far more than the crystal can dissolve.", "A charged defect comes with free carriers or with other defects that balance its charge, and their own scattering is left out, as is any heat that carriers conduct. For a shallow dopant, the free carriers can scatter more than the dopant does.", "The charge's pull on the ions is included only within the supercell. In 16 tests in r²SCAN, carrying it on to 11 Å by Coulomb's law typically raised the added resistivity by about 10% (from −4 to +21%), so it's probably a little low here, unless other charges screen that pull. The rates at the lowest frequencies typically rose by half, and at most nearly threefold, while some others fell. In 56 more tests it moved the lowest resonance by over 10% in about a tenth, and at most by a factor of two.", "Spin–orbit coupling is left out.", "In r²SCAN, the added resistivity at 1e20 per cm³ changes by 1.1% without the finest mesh of wavevectors, by relaxation times, and by 5.1% if the second neighbours' own force constants come from the strain alone.", "One of the pure crystal's shear moduli can be found from its long waves in two ways, which elasticity requires to agree. As speeds of sound, they differ by 9% in r²SCAN, probably from errors in the supercell's most distant force constants. ", "The fit of r²SCAN's third-order constants leaves 11% of the cubic forces unexplained, against 3 to 6% in most of our crystals, so the pure crystal's scattering is less sure.", "The pure crystal's own force constants and scattering rates were calculated once beforehand, in 842 core-hours, which the runs below leave out.", "VASP prints its BRMIX warning once in a charged cell's first, rough run, since that starts from neutral atoms' density. That one is harmless."]}, "run_times": ["r²SCAN relaxation in VASP (72 atoms): 1,025 s on 16 vCPUs (Intel Xeon).", "r²SCAN force constants in VASP, 3 runs (72 atoms): 1,442 to 2,829 s each on 16 vCPUs (AMD EPYC, Intel Xeon).", "the change in the force constants, and the supercell's stability, 4 runs: 1 to 2 s each on 4 vCPUs (AMD EPYC, Intel Xeon).", "r²SCAN relaxation in VASP (144 atoms): 1,031 s on 32 vCPUs (AMD EPYC).", "r²SCAN force constants in VASP, 6 runs (144 atoms): 1,181 to 2,023 s each on 32 vCPUs (AMD EPYC, Intel Xeon).", "the T-matrix, and the Boltzmann equation in phono3py, 3 runs: 120 to 200 s each on 16 vCPUs (AMD EPYC).", "the scattering's phase shifts, for any resonances, 3 runs: 70 to 98 s each on 16 vCPUs (AMD EPYC).", "HSE06 relaxation in VASP (72 atoms): 538 s on 32 vCPUs (AMD EPYC).", "HSE06 force constants in VASP, 3 runs (72 atoms): 2,115 to 2,450 s each on 32 vCPUs (AMD EPYC, Intel Xeon).", "PBEsol relaxation in VASP (72 atoms): 118 s on 16 vCPUs (Intel Xeon).", "PBEsol force constants in VASP (72 atoms): 1,112 s on 16 vCPUs (Intel Xeon)."]}